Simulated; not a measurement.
{"formula": "C14H14N2Na2O5", "space_group": "Pc", "property": "refractive index and optical absorption", "method": {"name": "r²SCAN+rVV10 by independent particles, moved to HSE06's gap, without excitons, local fields, phonons or spin–orbit coupling", "program": "dft", "known_error": "In our tests on 54 crystals with direct gaps over 1.2 eV, it missed the refractive index measured below the gap by 3% on average, while Abbe numbers were about a quarter too high, and absorption near the edge was often only half the measured."}, "notes": ["Local fields would lower the index and the absorption most for light polarised perpendicular to its layers. In our tests on four layered semiconductors, that index less the one within the layers was 0.2 to 0.6 too high, so a large birefringence may be half the real one, and a small one many times too small or of the wrong sign.", "The onsets share the error of HSE06's gap. In our tests on 150 semiconductors to which it gave 1 to 4 eV, HSE06 missed the measured gap by 0.3 eV on average, and was up to about 1 eV too narrow in ionic ones.", "Coordinates of k are in the reciprocal axes of the conventional cell.", "The remaining notes are on the crystal's structure and ground state.", "The gap in r²SCAN+rVV10 is typically 20 to 30% too narrow, by our tests."], "values": {"refractive_index_at_long_wavelengths": 1.79, "electronic_permittivity": 3.19, "refractive_index_at_589_nm": 1.84, "refractive_index_at_589_nm_by_polarisation": {"at 6° from c": 1.66, "along b": 1.88, "nearly perpendicular to the bc plane": 1.97}, "birefringence_at_long_wavelengths": 0.276, "birefringence_at_589_nm": 0.313, "abbe_number": 18, "onset_of_direct_absorption_at_1_per_μm_eV": 3.77, "onset_above_band_gap_eV": 0.09, "onset_of_direct_absorption_at_10_per_μm_eV": 4.03, "direct_absorption_at_589_nm_per_μm": 0, "efficiency_of_an_ideal_solar_cell_0.5_μm_thick_by_direct_absorption_percent": 0.3}, "structure": {"cell": {"a": 15.301, "b": 5.631, "c": 7.904, "beta": 103.16}, "sites": [["Na", "2a", 0.0008, 0.0977, 0.0073], ["Na", "2a", 0.1184, 0.3603, 0.4078], ["C", "2a", 0.2016, 0.159, 0.07], ["C", "2a", 0.2957, 0.1897, 0.1714], ["C", "2a", 0.3231, 0.3896, 0.279], ["C", "2a", 0.3605, 0.0234, 0.1507], ["C", "2a", 0.4143, 0.4134, 0.3618], ["C", "2a", 0.45, 0.048, 0.2334], ["C", "2a", 0.4766, 0.2458, 0.3392], ["C", "2a", 0.638, 0.2739, 0.0721], ["C", "2a", 0.6693, 0.4727, 0.1733], ["C", "2a", 0.6976, 0.1054, 0.0389], ["C", "2a", 0.7608, 0.5007, 0.2361], ["C", "2a", 0.7903, 0.1272, 0.107], ["C", "2a", 0.8228, 0.3321, 0.2055], ["C", "2a", 0.9204, 0.375, 0.2774], ["O", "2a", 0.0751, 0.2246, 0.6785], ["O", "2a", 0.1405, 0.2968, 0.0983], ["O", "2a", 0.1855, 0.0008, 0.9532], ["O", "2a", 0.9462, 0.4172, 0.8279], ["O", "2a", 0.9747, 0.2033, 0.2838], ["N", "2a", 0.264, 0.4405, 0.8089], ["N", "2a", 0.8464, 0.0467, 0.5665], ["H", "2a", 0.0296, 0.3059, 0.7267], ["H", "2a", 0.1121, 0.134, 0.7762], ["H", "2a", 0.2049, 0.4329, 0.7203], ["H", "2a", 0.2914, 0.281, 0.8487], ["H", "2a", 0.3386, 0.126, 0.5652], ["H", "2a", 0.4343, 0.433, 0.9447], ["H", "2a", 0.4986, 0.0832, 0.7136], ["H", "2a", 0.5466, 0.271, 0.4033], ["H", "2a", 0.5666, 0.2481, 0.0208], ["H", "2a", 0.623, 0.3968, 0.703], ["H", "2a", 0.6735, 0.0495, 0.4601], ["H", "2a", 0.7868, 0.3449, 0.8128], ["H", "2a", 0.8118, 0.1904, 0.5102], ["H", "2a", 0.8957, 0.0966, 0.6691]], "relaxed_in": "r²SCAN+rVV10", "starting_structure": "a measured one from the Crystallography Open Database"}, "ground_state": {"method": "r²SCAN+rVV10", "program": "dft", "energy_above_hull_meV_per_atom": 117, "magnetic_order": "none"}, "notes_on_the_results": {"notes": ["Every transition is moved up by 0.75 eV, which makes the least direct gap 3.68 eV, as in HSE06. That is also its band gap.", "The transition across r²SCAN+rVV10's least direct gap, at the zone-boundary point k = (0, 0.5, 0), is forbidden or nearly so: its Kane energy 2|p|²/m is under 0.01 eV. The first transition at that point whose mean Kane energy is 1 eV or more lies 1.43 eV higher.", "Some polarisation reaches 1 per μm at 3.75 eV, and at 3.91 eV all of them do, a spread of 0.16 eV. The first polarisation lies at 38° from c and the last along b, 90° apart.", "Up to 11 eV, the mean ε₂, smoothed by 0.1 eV, has 5 peaks, of which the lowest in energy and the most prominent are 3.6 at 4.3 eV, 7.3 at 5.3 eV, 3.9 at 6.6 eV and 1.6 at 8.6 eV.", "The remaining notes are on the crystal's structure and ground state.", "Its volume ends 5% smaller than in the measured structure from which it began. The calculation leaves out thermal and zero-point expansion."]}, "run_times": {"this_property": ["HSE06 single point with band energies (74 atoms, 18 k-points, bands at 6 k-points): 60 s on 32 vCPUs (AMD EPYC).", "r²SCAN+rVV10 single point with independent-particle optics (74 atoms, 32 k-points, 16-point k-mesh for the optics, 296 bands, k·p interpolation between the k-points): 78 s on 16 vCPUs (AMD EPYC).", "r²SCAN+rVV10 single point with independent-particle optics (74 atoms, 32 k-points, 1 k-point for the optics, 101 empty bands): 47 s on 16 vCPUs (AMD EPYC).", "Together these used 65 vCPU-minutes."]}}